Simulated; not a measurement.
{"formula": "BaAg4Al6", "space_group": "P-6m2", "property": "electric field gradients and quadrupole couplings", "method": {"name": "r²SCAN", "program": "dft", "known_error": "In our tests on 74 crystals, 83 quadrupole couplings of various elements lay typically 10% from the measured ones, and within 25% four times in five, though small ones can be far off."}, "notes": ["The gradients are for atoms at rest. Vzz is the tensor's principal value of largest size. A coupling is the size of eQVzz/h, for the isotope's tabulated quadrupole moment Q (Stone, IAEA, INDC(NDS)-0833, 2021). A site's number counts its element's sites in the structure's order."], "caution": "Some of these results are doubtful; see the notes after them.", "values": {"sites": {"Ba": {"Vzz_1e21_V_per_m2": -5.54, "asymmetry": 0.0, "isotope": "137Ba", "quadrupole_coupling_size_MHz": 31.6, "highest_NQR_line_MHz": 15.8}, "Ag1": {"Vzz_1e21_V_per_m2": -1.58, "asymmetry": 0.0}, "Ag2": {"Vzz_1e21_V_per_m2": null}, "Al1": {"Vzz_1e21_V_per_m2": -0.24, "asymmetry": 0.72, "Vzz_axis": "along c", "isotope": "27Al", "quadrupole_coupling_size_MHz": 0.863, "highest_NQR_line_MHz": 0.239}, "Al2": {"Vzz_1e21_V_per_m2": -1.06, "asymmetry": 0.45, "Vzz_axis": "at right angles to c", "isotope": "27Al", "quadrupole_coupling_size_MHz": 3.77, "highest_NQR_line_MHz": 1.09}}}, "structure": {"cell": {"a": 7.518, "c": 4.348}, "sites": [["Ba", "1a", 0, 0, 0], ["Ag", "1c", "1/3", "2/3", 0], ["Ag", "3k", 0.7951, 0.2049, 0.5], ["Al", "3j", 0.5379, 0.4621, 0], ["Al", "3k", 0.2071, 0.7929, 0.5]], "relaxed_in": "r²SCAN", "starting_structure": "a calculated one from the Alexandria database"}, "ground_state": {"method": "r²SCAN", "program": "dft", "energy_above_hull_meV_per_atom": 17, "magnetic_order": "none"}, "notes_on_the_results": {"notes": ["In 10²¹ V/m², Vzz comes out as +1.09 (asymmetry 0.20) at Ag2. That isn't given as a value, since it changes much with the k-points.", "At Al1, a coarser mesh of k-points changes the gradient by 12%.", "By Löwdin's projections, Al1's p orbital along the axis of Vzz holds 0.83 electrons, and the two across it 0.76 each on average; Al2's p orbital along the axis of Vzz holds 0.77 electrons, and the two across it 0.73 each on average. These counts move charge from anions to cations, so they compare only between sites with like neighbours, and to about 0.03 electron. In our tests an imbalance of under 0.2 electron followed the gradient poorly.", "At Ba and Ag1, a coarser mesh of k-points may change the gradient by up to a quarter, or by 0.04 × 10²¹ V/m² where it is small."]}, "run_times": {"this_property": ["r²SCAN single point with electric field gradients (11 atoms, 1,215 k-points): 13 s on 16 vCPUs (AMD EPYC).", "r²SCAN single point with electric field gradients (11 atoms, 588 k-points): 20 s on 4 vCPUs (AMD EPYC).", "r²SCAN single point (11 atoms, 588 k-points): 29 s on 4 vCPUs (AMD EPYC).", "Together these used 6.7 vCPU-minutes."]}}